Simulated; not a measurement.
{"formula": "Rb3LiCr2Br9", "space_group": "P-3m1", "property": "relaxed structure and formation energy", "method": {"name": "r²SCAN+U+rVV10 (U = 1 eV on Cr)", "program": "dft", "known_error": "On oxides and halides with a U in our tests, it missed measured formation enthalpies by 0.03 eV per atom and volumes by 2% on average. Its competing phases and elements may have used any of our builds. Put on one zero, their energies agreed within 0.13 meV per atom in nine of ten, but about one magnetic run in fifty ended in another state."}, "notes": ["A learned potential took the relaxation's first steps, and DFT finished it. No distortion of lower symmetry was looked for, except any that an order of spins or orbitals brings, so the crystal may be unstable against one.", "The hull is built from a list of measured and predicted phases of these elements, in the same method. Most of those were relaxed by a learned potential and then loosely by DFT, which in a few left the potential's cell as it was.", "The energies of the metals with a U, and of O₂, F₂ and Cl₂, each have a shift that is fitted to measured formation enthalpies.", "A label such as Rb1 counts that element's sites, in the structure's order.", "The formation energy is relative to bcc Rb, bcc Li, Cr's fitted energy and solid Br₂.", "Our list of phases has no other structure of this formula, so none was compared.", "In our tests on five chlorides and bromides, the gap in r²SCAN with a U was up to 1.5 eV too narrow.", "r²SCAN+U+rVV10 can choose the wrong magnetic order, or give one to a crystal that really has none."], "caution": "Some of these results are doubtful; see the notes after them.", "structure": {"cell": {"a": 7.382, "c": 9.062}, "sites": [["Rb", "1a", 0, 0, 0], ["Rb", "2d", "1/3", "2/3", 0.3411], ["Li", "1b", 0, 0, 0.5], ["Cr", "2d", "1/3", "2/3", 0.8297], ["Br", "3e", 0.5, 0, 0], ["Br", "6i", 0.1695, 0.8305, 0.674]], "relaxed_in": "r²SCAN+U+rVV10 (U = 1 eV on Cr)", "before_relaxation": {"source": "a calculated one from the Alexandria database", "space_group": "P-3m1", "cell": {"a": 7.501, "c": 9.225}, "sites": [["Rb", "1a", 0, 0, 0], ["Rb", "2d", "1/3", "2/3", 0.3398], ["Li", "1b", 0, 0, 0.5], ["Cr", "2d", "1/3", "2/3", 0.8303], ["Br", "3e", 0.5, 0, 0], ["Br", "6i", 0.1712, 0.8288, 0.6766]]}}, "values": {"formation_energy_eV_per_atom": -1.486, "energy_above_hull_meV_per_atom": 35, "band_gap_eV": 0.18, "gap_is_direct": false, "least_direct_gap_eV": 0.25, "density_g_per_cm3": 4.22, "volume_Å3_per_atom": 28.51, "magnetic_order": "ferromagnetic", "kind_of_order_is_decided_in_this_method": false, "net_moment_μB_per_formula_unit": 7.0, "dimensions_of_bonding": 3, "is_polar": false, "nearest_neighbours_Å": {"Cr–Br": 2.53, "Li–Br": 2.68, "Rb–Br": 3.66}, "neighbours": {"Rb1": "12 Br (6 at 3.66 and 6 at 3.69 Å) [RbBr₁₂ cuboctahedron]", "Rb2": "12 Br (3 at 3.67, 6 at 3.69 and 3 at 3.75 Å) [RbBr₁₂ cuboctahedron]", "Li": "6 Br at 2.68 Å [LiBr₆ octahedron]", "Cr": "6 Br (3 at 2.53 and 3 at 2.63 Å) [CrBr₆ octahedron]", "Br1": "2 Cr at 2.63 Å (180° apart) and 4 Rb (2 at 3.69 and 2 at 3.75 Å)", "Br2": "1 Cr at 2.53 Å, 1 Li at 2.68 Å and 4 Rb (1 at 3.66, 1 at 3.67 and 2 at 3.69 Å)"}, "lowest_mixture_of_other_formulas": [{"formula": "Rb2LiCrBr6", "space_group": "P-3m1", "share_of_atoms": 0.667, "formation_energy_eV_per_atom": -1.582, "structure_is_from": "our own calculations"}, {"formula": "RbCrBr3", "space_group": "C2/c", "share_of_atoms": 0.333, "formation_energy_eV_per_atom": -1.401, "structure_is_by_analogy": true}], "energy_above_that_mixture_meV_per_atom": 35}, "notes_on_the_results": {"notes": ["Through its 6 Br, Li shares corners with 6 Cr. Through its 6 Br, Cr shares corners with 3 Li and 3 Cr (Cr–Br–Cr 180°). That count leaves out Rb.", "The magnetic order is undecided, since an order that lay near or below parallel spins in rougher runs has no final run on this structure.", "A distortion to a lower symmetry strains the crystal by up to 0.5% and shifts atoms by up to 0.06 Å, which is averaged out in the structure that is given. Before that averaging, Cr has 6 Br at 2.49 to 2.65 Å.", "Occupations of the d shells' natural orbitals, out of 1 for each spin, with U = 1 eV on Cr: Cr, majority 0.99 × 3, 0.70, 0.37 and minority 0.19, 0.16, 0.06 × 3.", "The electrons with a U may settle in several states, and this is the lowest that a search found in this cell.", "The band gap is indirect, from Γ to L. Both edges of the gap belong to the majority spin. The least direct gap within one spin lies at L."]}, "run_times": {"relaxation_and_ground_state": ["The learned potential PET-OMat, first guess at the structure, which DFT may not use (15 atoms): 9 s on 4 vCPUs (Intel Xeon).", "r²SCAN+U+rVV10 single point, 8 runs (15 atoms, 18 k-points, spin-polarised): 16 to 68 s each on 4 vCPUs (Intel Xeon), summing to 5.0 min.", "r²SCAN+U+rVV10 single point, 25 runs (spin-polarised): from 7 s (15 atoms, 48 k-points, light settings) to 80 s (30 atoms, 144 k-points) on 16 vCPUs, summing to 10 min.", "r²SCAN+U+rVV10 search for the lowest filling of the orbitals, 3 runs (15 atoms, spin-polarised, light settings): from 41 s to 3.6 min (both of those: 9 k-points) on 4 vCPUs (Intel Xeon), summing to 5.0 min.", "r²SCAN+U+rVV10 search for the lowest filling of the orbitals (30 atoms, 4 k-points, spin-polarised, light settings): 33 s on 16 vCPUs (Intel Xeon).", "r²SCAN+U+rVV10 relaxation, 14 runs (spin-polarised): from 24 s (15 atoms, 48 k-points, 7 steps) to 4.4 min (60 atoms, 72 k-points, 2 steps) on 16 vCPUs (Intel Xeon), summing to 29 min.", "r²SCAN+U+rVV10 single point with band energies, 3 runs (15 atoms, 100 k-points, spin-polarised): from 39 s (bands at 196 k-points) to 57 s (bands at 97 k-points) on 16 vCPUs (Intel Xeon), summing to 2.4 min.", "Together these used 12 vCPU-hours."]}}